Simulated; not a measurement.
{"formula": "CaInMoF6", "space_group": "P-31c", "property": "band gap and magnetic moments under pressure", "method": {"name": "r²SCAN+U (U = 2.7 eV on Mo), from cells of slightly less and more volume with the shape and atoms relaxed, at 0 K", "program": "dft", "known_error": "In our tests of r²SCAN on nine mostly stiff crystals without moments, the gap's dE/d ln V was on average 1.0 eV from the measured one and its dE/dP 7 meV per GPa, though a soft crystal's error per GPa can be many times that, and those tests say nothing of a magnet's slopes."}, "notes": ["The remaining notes are on the crystal's structure and ground state.", "The gap in r²SCAN+U may be too narrow, but a U on Mo or W can also open a gap in a crystal that is really a metal.", "r²SCAN+U can choose the wrong magnetic order, or give one to a crystal that really has none."], "caution": "Some of these results are doubtful; see the notes after them.", "structure": {"cell": {"a": 5.905, "c": 11.023}, "sites": [["Ca", "2c", "1/3", "2/3", 0.25], ["In", "2b", 0, 0, 0], ["Mo", "2d", "2/3", "1/3", 0.25], ["F", "12i", 0.0244, 0.3808, 0.6505]], "relaxed_in": "r²SCAN+U (U = 2.7 eV on Mo)", "starting_structure": "a calculated one from the Alexandria database"}, "values": {"gap_slope_with_pressure_meV_per_GPa": null, "gap_slope_with_log_volume_eV": null, "least_direct_gap_slope_with_log_volume_eV": null, "log_moment_slope_with_log_volume": 0.0, "hydrostatic_bulk_modulus_GPa": 21.9}, "ground_state": {"method": "r²SCAN+U", "program": "dft", "energy_above_hull_meV_per_atom": 93, "band_gap_eV": 3.77, "magnetic_order": "ferromagnetic", "kind_of_order_is_decided_in_this_method": false}, "notes_on_the_results": {"notes": ["With 2% less and more volume (steps of 0.02 in ln V), and the shape and atoms relaxed, in the same magnetic order, the pressure changes by +0.45 and −0.43 GPa, which is a bulk modulus of 21.9 GPa. Each 1% of volume changes a by −0.02% and c by 1.04%.", "The r²SCAN+U gap changes by −28 meV when squeezed and by +14 meV when stretched. Those make no single slope. The squeezed side alone gives a dE/d ln V of 1.42 eV and the stretched side 0.69, and neither counts as a result.", "The least direct gap changes by −27 meV when squeezed and by +11 meV when stretched. Those make no single slope. The squeezed side alone gives a dE/d ln V of 1.36 eV and the stretched side 0.53, and neither counts as a result.", "The integral of the spin density's size, which is 0.34 μB per atom, changes by −0.01% when squeezed and by +0.01% when stretched, so d ln m/d ln V is 0.00. The net moment doesn't change.", "The remaining notes are on the crystal's structure and ground state.", "The lowest calculated mixture of competing phases rests on the fitted energy of Mo, with which that metal's compounds are usually off by 0.1 eV for each of its atoms, and seldom by over 0.3. Alloys and other metal-rich compounds of Mo are left out in r²SCAN+U, and one of them might lower the mixture.", "The magnetic order is undecided, since the lowest states are too close to rank with confidence.", "The gap depends on the order: in r²SCAN+U and on the same k-points, another state, with opposed spins and no net moment, has a gap that is 0.25 eV wider."]}, "run_times": {"this_property": ["r²SCAN+U relaxation in a fixed cell, 5 runs (18 atoms, 150 k-points, spin-polarised): from 14 s (1 step) to 28 s (4 steps) on 16 vCPUs (AMD EPYC), summing to 96 s.", "r²SCAN+U single point with band energies, 3 runs (18 atoms, 150 k-points, bands at 33 k-points, spin-polarised): 17 to 23 s each on 16 vCPUs, summing to 58 s.", "Together these used 41 vCPU-minutes."]}}